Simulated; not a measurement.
{"step": "the O vacancy + H₂ → 2 H on its cations", "site": "a vacancy of O", "place": "6.7 Å into the amorphous InGaZnO₄ from interface 2, amorphous InGaZnO₄ over amorphous HfO₂", "stack": "amorphous HfO₂ on amorphous InGaZnO₄", "series": ["the reactions of one O vacancy (at O122, a vacancy of O) in a stack of amorphous HfO₂ on amorphous InGaZnO₄, by the reagent", "the step the O vacancy + H₂ → 2 H on its cations, at the O vacancy of amorphous InGaZnO₄ in a stack of amorphous HfO₂ on amorphous InGaZnO₄, by its depth at interface 2, amorphous InGaZnO₄ over amorphous HfO₂", "the O vacancy + H₂ → 2 H on its cations, at the vacancy that O122 leaves in a stack of amorphous HfO₂ on amorphous InGa₃Zn₂O₈, and in stacks made from the same glass, by the channel's share of In among In and Ga"], "model": "The clean cell has 260 atoms and is 11.0 × 11.0 Å in the plane. It repeats 14 Å of amorphous InGaZnO₄ and 12 Å of amorphous HfO₂, with no vacuum. The periodic stack has 14 Å of amorphous InGaZnO₄ and 12 Å of amorphous HfO₂, with two abrupt interfaces and no hydrogen. Both glasses were melted and quenched together, with walls to keep their cations from mixing, on the learned potential NEP89, and then annealed on the learned potential PET-MAD, while a restraint kept the layers from polarising along the normal. This one was chosen from 8 that r²SCAN relaxed, by their energies, gaps, built-in fields and odd coordinations. r²SCAN aged it by keeping whichever of 280 local disturbances lowered it, and relaxed its atoms and its period at a fixed area. It is one model of many possible local structures.", "method": "Plane-wave PAW DFT in our DFT code, with waves that fade out about a cutoff of 510 eV and end at 561, the one k-point (¼, ¼, ¼) and 0.01 eV of Gaussian smearing. A model of springs sketched routes for this step, with its possible partners and the sides from which they meet. A learned potential followed those, and proposed 3 routes. The meta-GGA r²SCAN took a single point at each one's top, and relaxed the ends of each, with all atoms free in a fixed lattice. It ran a climbing-image nudged elastic band of five inner images on 2 of them, and the one with about the lowest top is given, with a preference for the named bonds and for low ends. The screened hybrid HSE06 then relaxed that route's ends and band again. The values in the double range-separated hybrid HISS are single points on HSE06's structures. The values in r²SCAN+rVV10 and the GGA RPBE are single points on r²SCAN's structures. The periodic images of each stage's fitted dipole are removed by this study's own model of layered dielectrics. Every functional's start, top and end were solved with a search for lower electronic states. This is one step at one site of one model, and another mechanism can be lower. The energies have no vibrations, tunnelling or temperature.", "known_errors": "Against 10 measured activation energies of H₂'s reaction with dangling bonds and of the H's loss, with zero-point terms, HSE06 was 0.35 eV off on average (16% of their size). That missed our marks, but beat predicting no change between like cases. The others' mean misses were: HISS 0.36 eV (17%), r²SCAN 0.39 eV (18%). At the Si and Ge of a channel, its barriers counted from H₂ in the gas were on average 0.33 eV too low (21%), and its energies to free an H atom 0.48 eV too high (18%). Some of the measured barriers count from H₂ dissolved in the oxide, which could move that first error by 0.1 eV (6%) either way. Those are all in Si, SiGe, SiC or SiO₂, and no other material's, passivant's or step's energy was checked. In 162 cases drawn at random, a wider search from another seed found a top over 0.1 eV lower in r²SCAN for 11, by up to 1.05 eV (65% of its barrier). In 124 cases, VASP's r²SCAN barrier on the same structures differed by 0.01 eV on average (0.9%). A site alone was relaxed once from the clean stack's structure, with no search for lower forms. ", "notes": ["In HSE06 and r²SCAN an atom over 5 Å away moves by over 0.4 Å between the ends, so the energies may include a change in the stack itself.", "In r²SCAN another route's start, with the reactants placed otherwise, lies 0.17 eV under this one's, so the barrier from there is that much higher.", "In r²SCAN another route's end, with the products placed otherwise, lies 0.05 eV under this one's, so the barrier from there is that much higher.", "The two paths differ in whether Ga8–O211 changes, so some of the functionals' spread may come from that."], "conventions": "The reaction energy is the end's less the start's. Each is this route's own local minimum, with the reactants or the products side by side, and their lowest form can lie well under it. Atoms keep their numbers in the clean stack, but for added ones and the site's own H, which follow those, and z runs across the layers. Each near atom is given in one periodic image, so a bond may cross the cell's edge. An IAO charge is an atom's charge in our DFT code's intrinsic atomic orbitals.", "bonds_in_HSE06": {"broken": ["Ga3–O249", "Ga14–O236", "Ga16–Ga17", "Ga16–Zn47", "Ga17–Zn47", "Ga19–O121", "In40–O68", "Zn48–O132", "Zn56–O118", "H261–H262"], "formed": ["Ga3–O68", "Ga16–H262", "Ga17–H262", "In40–H261", "Zn47–H261", "Zn48–O101"]}, "barrier_eV": {"HSE06": 0.78, "HISS": 0.72, "r²SCAN": 0.75, "r²SCAN+rVV10": 0.76, "RPBE": 0.64}, "reverse_barrier_eV": {"HSE06": 1.05, "HISS": 1.13, "r²SCAN": 1.13, "r²SCAN+rVV10": 1.12, "RPBE": 0.89}, "reaction_energy_eV": {"HSE06": -0.27, "HISS": -0.41, "r²SCAN": -0.38, "r²SCAN+rVV10": -0.36, "RPBE": -0.26}, "eV over the neutral site alone and H₂ in the gas": {"start": {"HSE06": 0.79, "HISS": 0.7, "r²SCAN": 0.7, "r²SCAN+rVV10": 0.57, "RPBE": 1.21}, "end": {"HSE06": 0.52, "HISS": 0.29, "r²SCAN": 0.32, "r²SCAN+rVV10": 0.21, "RPBE": 0.95}}, "agreement_of_the_functionals": {"spread_of_the_barrier": "0.14 eV, or 18% of HSE06's barrier", "all_give_the_reaction_energy_one_sign": true}, "paths": {"HSE06": {"distance_along_it_angstrom": [0.0, 1.54, 2.97, 5.09, 6.89, 8.37, 10.55], "uncorrected_energy_eV": [0.0, 0.12, 0.27, 0.32, 0.78, -0.15, -0.26], "lengths_angstrom": {"Ga3–O68": [3.44, 3.5, 3.53, 3.53, 3.25, 3.09, 2.08], "Ga3–O249": [2.2, 2.19, 2.11, 1.94, 1.94, 2.01, 3.03], "Ga14–O236": [2.19, 2.14, 2.12, 2.13, 2.1, 2.19, 2.92], "Ga16–Ga17": [2.61, 2.57, 2.45, 2.43, 2.62, 3.04, 3.03], "Ga16–Zn47": [2.81, 2.9, 3.4, 4.08, 3.94, 3.93, 3.6], "Ga16–H262": [4.91, 4.35, 3.36, 2.77, 2.13, 1.77, 1.75], "Ga17–Zn47": [2.8, 2.92, 3.6, 4.25, 4.09, 4.0, 3.5], "Ga17–H261": [3.68, 3.03, 2.86, 2.81, 2.77, 3.18, 2.77], "Ga17–H262": [3.49, 3.14, 2.38, 2.32, 1.89, 1.62, 1.61], "Ga19–O121": [2.25, 2.32, 2.32, 2.15, 2.13, 2.17, 2.6], "In40–O68": [2.23, 2.25, 2.3, 2.38, 3.08, 3.14, 3.28], "In40–H261": [4.25, 3.09, 2.74, 2.63, 2.3, 1.93, 1.94], "Zn47–H261": [3.72, 2.85, 2.57, 2.28, 1.72, 1.6, 1.59], "Zn48–O101": [3.02, 3.08, 3.05, 2.97, 2.8, 2.21, 2.05], "Zn48–O132": [2.11, 2.11, 2.14, 2.15, 2.17, 2.8, 3.1], "Zn56–O118": [2.21, 2.22, 2.2, 2.32, 2.73, 2.86, 2.82], "H261–H262": [0.74, 0.75, 0.76, 0.76, 1.01, 2.28, 2.2]}}, "r²SCAN": {"distance_along_it_angstrom": [0.0, 0.62, 1.76, 3.4, 4.77, 6.51, 8.58], "uncorrected_energy_eV": [0.0, 0.03, 0.07, 0.23, 0.38, 0.75, -0.37], "lengths_angstrom": {"Ga3–O68": [3.43, 3.43, 3.47, 3.55, 3.43, 3.08, 2.09], "Ga3–O249": [2.19, 2.19, 2.19, 2.12, 2.12, 2.15, 3.0], "Ga8–O211": [3.18, 3.19, 3.22, 2.95, 2.58, 2.16, 2.19], "Ga14–O236": [2.19, 2.19, 2.16, 2.12, 2.15, 2.24, 3.06], "Ga16–Ga17": [2.61, 2.61, 2.6, 2.45, 2.43, 2.61, 3.04], "Ga16–Zn47": [2.78, 2.79, 2.81, 3.32, 3.66, 3.66, 3.62], "Ga16–H262": [4.93, 5.44, 4.65, 3.6, 3.09, 2.09, 1.77], "Ga17–Zn47": [2.75, 2.75, 2.77, 3.49, 3.86, 3.83, 3.51], "Ga17–H261": [3.72, 3.48, 3.26, 2.93, 2.82, 2.65, 2.78], "Ga17–H262": [3.47, 3.96, 3.36, 2.52, 2.31, 1.8, 1.6], "Ga19–O121": [2.23, 2.23, 2.28, 2.31, 2.3, 2.28, 2.7], "In40–O68": [2.24, 2.24, 2.24, 2.29, 2.43, 2.85, 3.28], "In40–H261": [4.29, 4.06, 3.54, 2.81, 2.67, 2.3, 1.97], "Zn47–H261": [3.76, 3.55, 3.15, 2.68, 2.42, 1.67], "Zn48–O101": [2.98, 2.98, 3.03, 3.04, 2.3, 2.14, 2.03], "Zn48–O132": [2.13, 2.13, 2.13, 2.15, 2.95, 3.06, 3.08], "Zn56–O118": [2.2, 2.19, 2.2, 2.19, 2.22, 2.47, 2.79], "H261–H262": [0.74, 0.74, 0.74, 0.76, 0.76, 1.02, 2.24]}}}, "hydrogen's_vibrations_in_r²SCAN": {"moving_atoms_with_all_others_held": ["H261", "H262"], "harmonic_modes_per_cm": {"start": [286, 314, 458, 638, 749, 4342], "top": ["266i", 697, 887, 1169, 1259, 1449], "end": [560, 738, 955, 1082, 1755, 1871], "H₂ in the gas": [4437]}, "zero_point_energy_to_add_eV": {"barrier": {"H": -0.082, "D": -0.058}, "top_over_H₂_in_the_gas": {"H": 0.06, "D": 0.04}, "reverse_barrier": {"H": -0.093, "D": -0.066}, "reaction_energy": {"H": 0.011, "D": 0.008}}}, "rates": {"about": "Estimates as (kT/h) exp(−barrier/kT), with any zero-point term above, and with no entropy or tunnelling. They are for atoms that already lie as at that end, so the supply of a reactant isn't in them. A barrier under 0.15 eV has none, nor has a path with no top between its ends, or an end that is held or that lies over a dip. The isotope ratio is from the harmonic partition functions of the modes above. An error of 0.1 eV is a factor of 18 at 125 °C, and of 6 at 400 °C.", "forward at 125 °C": {"log10_per_second": {"HSE06": 4.1, "HISS": 4.8, "r²SCAN": 4.5, "r²SCAN+rVV10": 4.3, "RPBE": 5.9}, "spread_in_decades": 1.8, "rate_over_that_with_D_for_every_moving_H": 3.4}, "forward at 400 °C": {"log10_per_second": {"HSE06": 7.9, "HISS": 8.4, "r²SCAN": 8.1, "r²SCAN+rVV10": 8.1, "RPBE": 9.0}, "spread_in_decades": 1.1, "rate_over_that_with_D_for_every_moving_H": 2.5}, "reverse at 125 °C": {"log10_per_second": {"HSE06": 0.8, "HISS": -0.2, "r²SCAN": -0.2, "r²SCAN+rVV10": -0.1, "RPBE": 2.8}, "spread_in_decades": 3.0, "rate_over_that_with_D_for_every_moving_H": 2.4}, "reverse at 400 °C": {"log10_per_second": {"HSE06": 6.0, "HISS": 5.4, "r²SCAN": 5.4, "r²SCAN+rVV10": 5.5, "RPBE": 7.2}, "spread_in_decades": 1.8, "rate_over_that_with_D_for_every_moving_H": 1.8}}, "electrons_in_HSE06": {"gap of amorphous InGaZnO₄, eV": 2.62, "start": {"iao_charges": {"H261": 0.01, "H262": 0.03, "Ga17": 0.59, "Ga16": 0.7, "Zn47": 1.48}, "localised orbitals over the valence edge of amorphous InGaZnO₄": [{"eV": 0.66, "spin": "both", "filling": 1.0, "largest_shares": {"Ga17": 0.18, "Ga16": 0.12, "O123": 0.11, "Zn47": 0.1}}]}, "top": {"iao_charges": {"H261": -0.27, "H262": 0.05, "Ga17": 0.75, "Ga16": 0.86, "Zn47": 1.5}, "localised orbitals over the valence edge of amorphous InGaZnO₄": [{"eV": 1.2, "spin": "both", "filling": 1.0, "largest_shares": {"H261": 0.17, "H262": 0.12, "Ga17": 0.12, "Ga16": 0.1}}]}, "end": {"iao_charges": {"H261": -0.35, "H262": -0.19, "Ga17": 0.92, "Ga16": 1.0, "Zn47": 1.48}}}, "ends_in_HSE06": {"start": [{"atom": "H261", "bonds_angstrom": {"H262": 0.743}}, {"atom": "H262", "bonds_angstrom": {"H261": 0.743}}, {"atom": "Ga17", "bonds_angstrom": {"O236": 1.884, "O65": 1.903, "Ga16": 2.608, "Zn47": 2.797}}, {"atom": "Ga16", "bonds_angstrom": {"O123": 1.811, "O260": 1.839, "O118": 1.867, "Ga17": 2.608, "Zn47": 2.808}}, {"atom": "Zn47", "bonds_angstrom": {"O211": 1.934, "O105": 1.94, "O68": 1.998, "Ga17": 2.797, "Ga16": 2.808}}], "end": [{"atom": "H261", "bonds_angstrom": {"Zn47": 1.591, "In40": 1.943}, "bond_angles_degrees": [114.1]}, {"atom": "H262", "bonds_angstrom": {"Ga17": 1.611, "Ga16": 1.754}, "bond_angles_degrees": [128.3]}, {"atom": "Ga17", "bonds_angstrom": {"H262": 1.611, "O121": 1.801, "O236": 1.823, "O65": 1.858}, "bond_angles_degrees": [97.8, 102.8, 110.7, 111.5, 117.1, 117.2]}, {"atom": "Ga16", "bonds_angstrom": {"H262": 1.754, "O260": 1.79, "O123": 1.793, "O118": 1.808}, "bond_angles_degrees": [91.1, 101.8, 104.3, 109.7, 116.4, 127.0]}, {"atom": "Zn47", "bonds_angstrom": {"H261": 1.591, "O105": 1.94, "O211": 2.008, "O68": 2.118}, "bond_angles_degrees": [88.1, 97.0, 98.7, 114.7, 118.9, 141.0]}]}, "near_atoms_in_HSE06_angstrom": {"start": {"H262": [2.92, 0.5, -0.07], "H261": [3.31, 1.1, 0.09], "Ga17": [-0.29, 1.74, 0.55], "Ga16": [-1.95, 0.06, -0.56], "O123": [-1.33, -1.1, -1.8], "Zn47": [0.31, -0.99, 0.73], "In40": [0.69, -1.13, -2.4], "O236": [0.82, 2.78, -0.56], "O121": [0.55, 2.22, 2.11], "O105": [-0.65, -1.67, 2.27], "O77": [2.08, 0.41, -2.1], "O211": [1.96, -0.79, 1.71], "Ga1": [1.69, 2.18, -2.07], "O65": [-1.98, 2.58, 0.79], "In29": [2.39, 1.08, 2.38], "O250": [-1.53, 0.77, 3.1], "O118": [-3.01, 1.3, -1.47], "O260": [-3.26, -0.67, 0.51], "O68": [0.55, -2.45, -0.61], "O206": [2.57, -2.25, -2.45], "Ga9": [-2.77, 1.87, 2.33], "In26": [1.18, -1.53, 3.57], "O119": [3.22, -3.23, 0.47], "O185": [3.28, 2.66, 1.44], "Ga19": [-0.23, 1.7, 4.16], "O101": [-3.62, 0.62], "Ga18": [2.13, -3.33, -1.01], "Ga3": [-0.9, -3.59, 2.29], "Ga14": [2.61, 3.81, 0.19], "O253": [4.91, -0.74, -0.57], "In24": [3.99, -0.58, -2.46], "O124": [3.05, 3.43, -1.62], "Zn59": [0.36, 4.21, 2.47], "O203": [-3.09, -0.31, -3.83], "Zn56": [-4.7, 0.63, -0.21], "O249": [-2.72, -2.74, 3.17], "O132": [-2.96, 3.35, 3.34], "O116": [-5.2, 2.57, -0.41], "Zn48": [-3.07, 5.13, 2.21]}, "top, those over 0.1 Å from the start": {"H262": [0.0, 0.0, 0.0], "H261": [0.75, -0.65, -0.2], "Ga17": [-0.37, 1.78, 0.48], "Ga16": [-2.03, 0.09, -0.61], "O123": [-1.3, -1.29, -1.56], "Zn47": [0.97, -2.06, 0.75], "In40": [0.58, -1.19, -2.42], "O121": [0.56, 2.05, 2.06], "O105": [-0.29, -1.99, 2.17], "O77": [2.01, 0.36, -2.15], "O211": [2.53, -1.05, 1.78], "O65": [-2.0, 2.67, 0.85], "In29": [2.42, 0.96, 2.28], "O250": [-1.6, 0.65, 3.04], "O118": [-2.77, 1.46, -1.58], "O260": [-3.48, -0.56, 0.31], "O68": [0.21, -3.59, -0.54], "O206": [2.33, -2.37, -2.38], "In26": [1.29, -1.68, 3.65], "O119": [2.73, -3.25, 0.49], "O185": [3.32, 2.43, 1.2], "Ga19": [-0.21, 1.61, 4.0], "O101": [-2.5, -3.47, 0.8], "Ga18": [1.99, -3.7, -1.16], "Ga3": [-1.36, -3.47, 2.3], "Ga14": [2.51, 3.7, 0.09], "O253": [4.55, -0.6, -0.43], "O124": [3.12, 3.17, -1.61], "Zn56": [-4.94, 0.66, -0.13], "O249": [-2.67, -2.56, 3.41], "Zn48": [-3.18, 5.21, 2.2]}, "end, those over 0.1 Å from the start": {"H262": [-0.99, 0.43, 0.25], "H261": [0.98, -0.29, -0.43], "Ga17": [-0.43, 1.92, 0.47], "Ga16": [-2.29, -0.1, -0.8], "O123": [-1.25, -1.38, -1.51], "Zn47": [0.72, -1.38, 0.7], "In40": [0.67, -0.92, -2.24], "O236": [0.38, 2.73, -0.95], "O121": [0.76, 2.16, 1.8], "O105": [-0.48, -1.77, 2.17], "O77": [2.19, 0.56, -2.33], "O211": [2.39, -1.06, 1.75], "Ga1": [1.65, 2.25, -2.18], "O65": [-2.05, 2.74, 0.89], "In29": [2.48, 0.96, 2.24], "O250": [-1.47, 0.73, 2.97], "O118": [-2.79, -1.58], "O260": [-3.57, -0.65, 0.33], "O68": [0.33, -3.33, -0.04], "O206": [2.31, -2.22, -2.18], "In26": [1.28, -1.6, 3.6], "O119": [3.13, -3.39, 0.46], "O185": [3.54, 2.4, 1.23], "O101": [-2.18, -3.66, 0.73], "Ga18": [1.97, -3.55, -0.94], "Ga3": [-0.51, -3.67], "Ga14": [2.85, 3.75, 0.22], "O253": [4.54, -0.59, -0.4], "Zn59": [0.44, 4.11, 2.37], "O203": [-3.07, -0.31, -3.69], "Zn56": [-5.01, 0.69, -0.02], "O249": [-2.95, -2.44, 3.14], "O132": [-3.1, 3.18, 3.54], "Zn48": [-2.89, 5.74, 1.79]}}, "other_routes_in_r²SCAN": ["Its top lies 0.11 eV over the given one's."], "run_times": ["r²SCAN relaxation in our DFT code (260 atoms): 120 s on 16 vCPUs (AMD EPYC).", "r²SCAN single point with a search for lower states in our DFT code, 5 runs (259 to 261 atoms): 162 to 561 s each on 32 vCPUs (AMD EPYC, Intel Xeon).", "sketches of the reaction's routes from a model of springs: 5 s on 2 vCPUs (AMD EPYC).", "searches for saddles and their ends with a learned potential, and not DFT (261 atoms): 62 s on one shared H100.", "r²SCAN single point in our DFT code, 3 runs (261 atoms): 91 to 190 s each on 16 vCPUs (Intel Xeon).", "r²SCAN relaxation of a reaction's end in our DFT code, 7 runs (259 to 261 atoms): 157 to 560 s each on 16 vCPUs (AMD EPYC, Intel Xeon).", "r²SCAN elastic band in our DFT code, 2 runs (261 atoms): 1,378 to 1,422 s each on 32 vCPUs (Intel Xeon).", "HSE06 relaxation in our DFT code (260 atoms): 395 s on 32 vCPUs (AMD EPYC).", "HSE06 single point with a search for lower states in our DFT code (260 atoms): 70 s on one H100.", "HSE06 relaxation of a reaction's end in our DFT code, 3 runs (259 to 261 atoms): 24 to 32 s each on one H200.", "HSE06 elastic band in our DFT code (261 atoms): 233 s on one H200.", "HSE06 single point with a search for lower states in our DFT code, 4 runs (259 to 261 atoms): 58 to 72 s each on one H200.", "HISS single point with a search for lower states in our DFT code, 5 runs (259 to 261 atoms): 79 to 108 s each on one H200.", "RPBE single point with a search for lower states in our DFT code, 5 runs (259 to 261 atoms): 96 to 191 s each on 32 vCPUs (AMD EPYC, Intel Xeon).", "r²SCAN+rVV10 single point with a search for lower states in our DFT code, 5 runs (259 to 261 atoms): 98 to 247 s each on 32 vCPUs (AMD EPYC, Intel Xeon).", "r²SCAN displacements of hydrogen in our DFT code, 3 runs (261 atoms): 481 to 638 s each on 16 vCPUs (AMD EPYC)."]}